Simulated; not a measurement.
{"formula": "Li4Cu3CrO8", "space_group": "R-3m", "property": "altermagnetism and spin splitting", "method": {"name": "r²SCAN+U (U = 3 eV on Cu and 1 eV on Cr)", "program": "dft", "known_error": "Its classing of a given order agreed with a second analysis for all 137 antiferromagnets in our tests, so it is as sure as the calculated order and structure."}, "notes": ["In the calculated order, spins are opposed in all of the Cr–Cu pairs at 2.90 Å and in none of the Cu–Cu pairs at 2.90 Å. The real crystal's pattern can be another.", "The remaining notes are on the crystal's structure and ground state.", "In our tests on ten oxides and oxychlorides of divalent Cu, the gap in r²SCAN with a U missed measured ones by 0.4 eV on average, and was from 1.0 too narrow to 0.4 too wide.", "r²SCAN+U can choose the wrong magnetic order, or give one to a crystal that really has none."], "structure": {"cell": {"a": 5.791, "c": 14.204}, "sites": [["Li", "3a", 0, 0, 0], ["Li", "9e", 0.5, 0, 0], ["Cu", "9d", 0.5, 0, 0.5], ["Cr", "3b", 0, 0, 0.5], ["O", "6c", 0, 0, 0.2441], ["O", "18h", 0.1643, 0.8357, 0.5757]], "relaxed_in": "r²SCAN+U (U = 3 eV on Cu and 1 eV on Cr)", "starting_structure": "a calculated one from the Alexandria database"}, "values": {"is_altermagnet": false, "largest_spin_moment_within_a_sphere_μB": 2.31}, "ground_state": {"method": "r²SCAN+U", "program": "dft", "energy_above_hull_meV_per_atom": 67, "magnetic_order": "antiferromagnetic"}, "notes_on_the_results": {"notes": ["It isn't an altermagnet, since a translation takes one spin's atoms to the other's, which makes the two spins' bands the same at every k-point. None of the orders that were searched is one."]}}